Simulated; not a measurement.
{"material": "amorphous Ca₀.₇La₀.₃O₁.₁₅ on GaN", "family": "amorphous insulators on GaN and silicon carbide", "design": {"channel": "GaN", "host": "Ca", "guest": "La", "share": 0.3, "nitrogen": 0}, "what": "one periodic stack of amorphous Ca₀.₇La₀.₃O₁.₁₅ and GaN(0001), with two interfaces", "formula": "Ca37Ga120La16H18N120O70", "method": "Quenched from the melt with the learned potential PET-MAD, and partly relaxed in r²SCAN with the channel's inner planes held. The barriers use this stack's line-up, HSE06 edges for the channel, and dielectric-dependent PBE0 edges for the vibrating glass. The channel is two mirrored halves, whose backs are capped with hydrogen and face each other across a gap.", "check_against_measurements": {"summary": "Barriers for holes were compared with 18 photoemission values from three groups, mostly of simple oxides on GaN. A change of insulator within one group's values was 0.63 eV off, against 1.03 eV for predicting no change, but among the metal oxides alone it was hardly better than predicting no change. Barriers for electrons failed the same check (1.6 eV off, no better than no change), and oxynitrides, the interface's own dipole and the other properties are unchecked.", "properties": {"barrier for holes": {"bar": "missed, with an error in a change of 0.63 eV, where 0.5 was allowed and predicting no change gives 1.03", "least_change_taken_as_resolved": "0.65 eV"}}, "failed": {"barrier for electrons": "an error in a change of 1.63 eV, against a bar of 0.50 and 1.60 for predicting no change"}}, "known_limit": "Against 12 measured cases on GaN and SiC, ten of this method's conduction edges were within about 0.8 eV, as often high as low. MgO's was about 3 eV too low, and that of an oxide of Al and Ti 1.5 eV too high. So a change in the barrier for electrons between insulators was no better than predicting none.", "caveats": ["By our own rule, a cell is partly crystallised if its cations' strongest Bragg peak is over half a perfect crystal's. Glassy ones have 0.15 to 0.4 of it, and some lie between.", "The hybrid's gaps of these glasses can miss those of real films by about 2 eV either way. Silica's is 9.9 eV against a measured 8.9 (Afanas'ev and Stesmans, 2000), and MgO's barriers on GaN are 2.3 eV for holes and 0.1 for electrons, against a measured 1.2 and 2.8 (Supardan and colleagues, 2019)."], "quench_ps": 13.8, "partly_crystallised": false, "strongest_bragg_peak_of_the_cations": 0.264, "barriers_ev": {"electrons": 0.509, "holes": 1.083}, "r2scan_gap_at_one_k_point_ev": 2.221, "largest_force_left_ev_angstrom": 0.095, "structure_from_learned_potential": {"lattice_angstrom": [[9.567, 5.524, 0.0], [-9.567, 5.524, 0.0], [0.0, 0.0, 55.601]], "sites_fractional": [["Ga", 0.001, 0.5044, 0.5068], ["Ga", 0.1708, 0.8352, 0.4971], ["Ga", 0.9917, 0.994, 0.5067], ["Ga", 0.1785, 0.3282, 0.5058], ["Ga", 0.3294, 0.6576, 0.506], ["Ga", 0.3282, 0.1619, 0.5064], ["Ga", 0.5074, 0.5097, 0.5059], ["Ga", 0.6682, 0.8407, 0.5055], ["Ga", 0.4881, 0.9827, 0.5059], ["Ga", 0.6529, 0.3221, 0.5074], ["Ga", 0.8311, 0.6602, 0.4973], ["Ga", 0.8405, 0.177, 0.5075], ["N", 0.1667, 0.666, 0.4927], ["N", 0.3351, 0.0026, 0.4917], ["N", 0.1604, 0.154, 0.4933], ["N", 0.3379, 0.4982, 0.4929], ["N", 0.4955, 0.8236, 0.4929], ["N", 0.4948, 0.3333, 0.4944], ["N", 0.6721, 0.6745, 0.4923], ["N", 0.8354, 0.0072, 0.4938], ["N", 0.6614, 0.1589, 0.4954], ["N", 0.8261, 0.4894, 0.4936], ["N", 0.9992, 0.8304, 0.4927], ["N", 0.0101, 0.3411, 0.4946], ["Ga", 0.1671, 0.6638, 0.4574], ["Ga", 0.3367, 0.0036, 0.457], ["Ga", 0.1661, 0.1653, 0.4585], ["Ga", 0.3337, 0.4994, 0.4583], ["Ga", 0.4991, 0.8319, 0.4583], ["Ga", 0.4993, 0.3336, 0.459], ["Ga", 0.6642, 0.6676, 0.4572], ["Ga", 0.8337, 0.0018, 0.4588], ["Ga", 0.6665, 0.1652, 0.4594], ["Ga", 0.8323, 0.4952, 0.4577], ["Ga", 1.0, 0.8355, 0.4565], ["Ga", 0.0017, 0.3335, 0.4592], ["N", 0.0, 0.5, 0.4464], ["N", 0.1667, 0.8333, 0.4464], ["N", 0.0, 0.0, 0.4464], ["N", 0.1667, 0.3333, 0.4464], ["N", 0.3333, 0.6667, 0.4464], ["N", 0.3333, 0.1667, 0.4464], ["N", 0.5, 0.5, 0.4464], ["N", 0.6667, 0.8333, 0.4464], ["N", 0.5, 0.0, 0.4464], ["N", 0.6667, 0.3333, 0.4464], ["N", 0.8333, 0.6667, 0.4464], ["N", 0.8333, 0.1667, 0.4464], ["Ga", 0.0, 0.5, 0.4112], ["Ga", 0.1667, 0.8333, 0.4112], ["Ga", 0.0, 0.0, 0.4112], ["Ga", 0.1667, 0.3333, 0.4112], ["Ga", 0.3333, 0.6667, 0.4112], ["Ga", 0.3333, 0.1667, 0.4112], ["Ga", 0.5, 0.5, 0.4112], ["Ga", 0.6667, 0.8333, 0.4112], ["Ga", 0.5, 0.0, 0.4112], ["Ga", 0.6667, 0.3333, 0.4112], ["Ga", 0.8333, 0.6667, 0.4112], ["Ga", 0.8333, 0.1667, 0.4112], ["N", 0.1667, 0.6667, 0.3997], ["N", 0.3333, 1.0, 0.3997], ["N", 0.1667, 0.1667, 0.3997], ["N", 0.3333, 0.5, 0.3997], ["N", 0.5, 0.8333, 0.3997], ["N", 0.5, 0.3333, 0.3997], ["N", 0.6667, 0.6667, 0.3997], ["N", 0.8333, 1.0, 0.3997], ["N", 0.6667, 0.1667, 0.3997], ["N", 0.8333, 0.5, 0.3997], ["N", 0.0, 0.8333, 0.3997], ["N", 1.0, 0.3333, 0.3997], ["Ga", 0.1667, 0.6667, 0.3645], ["Ga", 0.3333, 1.0, 0.3645], ["Ga", 0.1667, 0.1667, 0.3645], ["Ga", 0.3333, 0.5, 0.3645], ["Ga", 0.5, 0.8333, 0.3645], ["Ga", 0.5, 0.3333, 0.3645], ["Ga", 0.6667, 0.6667, 0.3645], ["Ga", 0.8333, 1.0, 0.3645], ["Ga", 0.6667, 0.1667, 0.3645], ["Ga", 0.8333, 0.5, 0.3645], ["Ga", 0.0, 0.8333, 0.3645], ["Ga", 1.0, 0.3333, 0.3645], ["N", 0.0, 0.5, 0.353], ["N", 0.1667, 0.8333, 0.353], ["N", 0.0, 0.0, 0.353], ["N", 0.1667, 0.3333, 0.353], ["N", 0.3333, 0.6667, 0.353], ["N", 0.3333, 0.1667, 0.353], ["N", 0.5, 0.5, 0.353], ["N", 0.6667, 0.8333, 0.353], ["N", 0.5, 0.0, 0.353], ["N", 0.6667, 0.3333, 0.353], ["N", 0.8333, 0.6667, 0.353], ["N", 0.8333, 0.1667, 0.353], ["Ga", 0.0, 0.5, 0.3178], ["Ga", 0.1667, 0.8333, 0.3178], ["Ga", 0.0, 0.0, 0.3178], ["Ga", 0.1667, 0.3333, 0.3178], ["Ga", 0.3333, 0.6667, 0.3178], ["Ga", 0.3333, 0.1667, 0.3178], ["Ga", 0.5, 0.5, 0.3178], ["Ga", 0.6667, 0.8333, 0.3178], ["Ga", 0.5, 0.0, 0.3178], ["Ga", 0.6667, 0.3333, 0.3178], ["Ga", 0.8333, 0.6667, 0.3178], ["Ga", 0.8333, 0.1667, 0.3178], ["N", 0.1667, 0.6667, 0.3063], ["N", 0.3333, 1.0, 0.3063], ["N", 0.1667, 0.1667, 0.3063], ["N", 0.3333, 0.5, 0.3063], ["N", 0.5, 0.8333, 0.3063], ["N", 0.5, 0.3333, 0.3063], ["N", 0.6667, 0.6667, 0.3063], ["N", 0.8333, 1.0, 0.3063], ["N", 0.6667, 0.1667, 0.3063], ["N", 0.8333, 0.5, 0.3063], ["N", 0.0, 0.8333, 0.3063], ["N", 1.0, 0.3333, 0.3063], ["H", 0.3333, 1.0, 0.2879], ["H", 0.1667, 0.1667, 0.2879], ["H", 0.3333, 0.5, 0.2879], ["H", 0.5, 0.8333, 0.2879], ["H", 0.6667, 0.6667, 0.2879], ["H", 0.6667, 0.1667, 0.2879], ["H", 0.8333, 0.5, 0.2879], ["H", 0.0, 0.8333, 0.2879], ["H", 1.0, 0.3333, 0.2879], ["Ga", 0.0078, 0.4973, 0.998], ["Ga", 0.1663, 0.8358, 0.9984], ["Ga", 0.0025, 0.0004, 0.999], ["Ga", 0.1754, 0.3319, 1.0], ["Ga", 0.3348, 0.6641, 0.0085], ["Ga", 0.3346, 0.1635, 0.9991], ["Ga", 0.5066, 0.5115, 0.9977], ["Ga", 0.6699, 0.8339, 0.0087], ["Ga", 0.4948, 0.9918, 0.9987], ["Ga", 0.6682, 0.3342, 0.9961], ["Ga", 0.8399, 0.668, 0.9988], ["Ga", 0.837, 0.1691, 0.9987], ["N", 0.1687, 0.6683, 0.0113], ["N", 0.3342, 0.9973, 0.0114], ["N", 0.1683, 0.1632, 0.0117], ["N", 0.3389, 0.5, 0.0127], ["N", 0.5018, 0.8324, 0.0135], ["N", 0.5031, 0.3388, 0.0094], ["N", 0.6729, 0.6677, 0.0122], ["N", 0.8361, 0.0029, 0.0118], ["N", 0.6644, 0.164, 0.0096], ["N", 0.8385, 0.4982, 0.0097], ["N", 0.0018, 0.8341, 0.0115], ["N", 0.006, 0.3325, 0.011], ["Ga", 0.1634, 0.6669, 0.0472], ["Ga", 0.333, 0.9998, 0.0463], ["Ga", 0.1673, 0.1657, 0.0465], ["Ga", 0.3341, 0.4969, 0.0478], ["Ga", 0.5002, 0.8357, 0.049], ["Ga", 0.5009, 0.3336, 0.0453], ["Ga", 0.6673, 0.6633, 0.0476], ["Ga", 0.8374, 0.004, 0.0475], ["Ga", 0.6664, 0.1672, 0.0454], ["Ga", 0.8334, 0.4988, 0.0455], ["Ga", 0.0001, 0.8336, 0.0463], ["Ga", 0.001, 0.3337, 0.0462], ["N", 0.0, 0.5, 0.0582], ["N", 0.1667, 0.8333, 0.0582], ["N", 0.0, 0.0, 0.0582], ["N", 0.1667, 0.3333, 0.0582], ["N", 0.3333, 0.6667, 0.0582], ["N", 0.3333, 0.1667, 0.0582], ["N", 0.5, 0.5, 0.0582], ["N", 0.6667, 0.8333, 0.0582], ["N", 0.5, 0.0, 0.0582], ["N", 0.6667, 0.3333, 0.0582], ["N", 0.8333, 0.6667, 0.0582], ["N", 0.8333, 0.1667, 0.0582], ["Ga", 0.0, 0.5, 0.0934], ["Ga", 0.1667, 0.8333, 0.0934], ["Ga", 0.0, 0.0, 0.0934], ["Ga", 0.1667, 0.3333, 0.0934], ["Ga", 0.3333, 0.6667, 0.0934], ["Ga", 0.3333, 0.1667, 0.0934], ["Ga", 0.5, 0.5, 0.0934], ["Ga", 0.6667, 0.8333, 0.0934], ["Ga", 0.5, 0.0, 0.0934], ["Ga", 0.6667, 0.3333, 0.0934], ["Ga", 0.8333, 0.6667, 0.0934], ["Ga", 0.8333, 0.1667, 0.0934], ["N", 0.1667, 0.6667, 0.1049], ["N", 0.3333, 1.0, 0.1049], ["N", 0.1667, 0.1667, 0.1049], ["N", 0.3333, 0.5, 0.1049], ["N", 0.5, 0.8333, 0.1049], ["N", 0.5, 0.3333, 0.1049], ["N", 0.6667, 0.6667, 0.1049], ["N", 0.8333, 1.0, 0.1049], ["N", 0.6667, 0.1667, 0.1049], ["N", 0.8333, 0.5, 0.1049], ["N", 0.0, 0.8333, 0.1049], ["N", 1.0, 0.3333, 0.1049], ["Ga", 0.1667, 0.6667, 0.1401], ["Ga", 0.3333, 1.0, 0.1401], ["Ga", 0.1667, 0.1667, 0.1401], ["Ga", 0.3333, 0.5, 0.1401], ["Ga", 0.5, 0.8333, 0.1401], ["Ga", 0.5, 0.3333, 0.1401], ["Ga", 0.6667, 0.6667, 0.1401], ["Ga", 0.8333, 1.0, 0.1401], ["Ga", 0.6667, 0.1667, 0.1401], ["Ga", 0.8333, 0.5, 0.1401], ["Ga", 0.0, 0.8333, 0.1401], ["Ga", 1.0, 0.3333, 0.1401], ["N", 0.0, 0.5, 0.1516], ["N", 0.1667, 0.8333, 0.1516], ["N", 0.0, 0.0, 0.1516], ["N", 0.1667, 0.3333, 0.1516], ["N", 0.3333, 0.6667, 0.1516], ["N", 0.3333, 0.1667, 0.1516], ["N", 0.5, 0.5, 0.1516], ["N", 0.6667, 0.8333, 0.1516], ["N", 0.5, 0.0, 0.1516], ["N", 0.6667, 0.3333, 0.1516], ["N", 0.8333, 0.6667, 0.1516], ["N", 0.8333, 0.1667, 0.1516], ["Ga", 0.0, 0.5, 0.1868], ["Ga", 0.1667, 0.8333, 0.1868], ["Ga", 0.0, 0.0, 0.1868], ["Ga", 0.1667, 0.3333, 0.1868], ["Ga", 0.3333, 0.6667, 0.1868], ["Ga", 0.3333, 0.1667, 0.1868], ["Ga", 0.5, 0.5, 0.1868], ["Ga", 0.6667, 0.8333, 0.1868], ["Ga", 0.5, 0.0, 0.1868], ["Ga", 0.6667, 0.3333, 0.1868], ["Ga", 0.8333, 0.6667, 0.1868], ["Ga", 0.8333, 0.1667, 0.1868], ["N", 0.1667, 0.6667, 0.1984], ["N", 0.3333, 1.0, 0.1984], ["N", 0.1667, 0.1667, 0.1984], ["N", 0.3333, 0.5, 0.1984], ["N", 0.5, 0.8333, 0.1984], ["N", 0.5, 0.3333, 0.1984], ["N", 0.6667, 0.6667, 0.1984], ["N", 0.8333, 1.0, 0.1984], ["N", 0.6667, 0.1667, 0.1984], ["N", 0.8333, 0.5, 0.1984], ["N", 0.0, 0.8333, 0.1984], ["N", 1.0, 0.3333, 0.1984], ["H", 0.3333, 1.0, 0.2167], ["H", 0.1667, 0.1667, 0.2167], ["H", 0.3333, 0.5, 0.2167], ["H", 0.5, 0.8333, 0.2167], ["H", 0.6667, 0.6667, 0.2167], ["H", 0.6667, 0.1667, 0.2167], ["H", 0.8333, 0.5, 0.2167], ["H", 0.0, 0.8333, 0.2167], ["H", 1.0, 0.3333, 0.2167], ["O", 0.0502, 0.1789, 0.5873], ["O", 0.1566, 0.82, 0.9658], ["O", 0.3755, 0.7964, 0.5884], ["O", 0.9607, 0.9406, 0.5388], ["La", 0.6627, 0.2929, 0.826], ["O", 0.2229, 0.0001, 0.8781], ["Ca", 0.3916, 0.8316, 0.7747], ["Ca", 0.437, 0.3611, 0.5563], ["O", 0.8525, 0.3996, 0.8528], ["O", 0.3869, 0.6376, 0.6899], ["O", 0.2245, 0.3446, 0.9685], ["O", 0.6251, 0.3083, 0.5401], ["O", 0.2448, 0.1567, 0.8335], ["O", 0.5377, 0.7153, 0.6394], ["Ca", 0.2079, 0.7443, 0.5549], ["O", 0.6641, 0.92, 0.9237], ["Ca", 0.4816, 0.707, 0.5592], ["Ca", 0.731, 0.7305, 0.8256], ["O", 0.4134, 0.9147, 0.5358], ["O", 0.5813, 0.9796, 0.7524], ["O", 0.9125, 0.5469, 0.9059], ["O", 0.7978, 0.3628, 0.6368], ["O", 0.115, 0.2992, 0.8073], ["Ca", 0.0041, 0.0524, 0.8238], ["Ca", 0.1451, 0.9923, 0.9435], ["O", 0.6009, 0.1161, 0.8599], ["O", 0.5405, 0.1739, 0.9126], ["Ca", 0.7384, 0.1481, 0.7242], ["Ca", 0.2501, 0.5831, 0.6069], ["La", 0.5867, 0.0825, 0.6716], ["La", 0.1362, 0.5727, 0.8877], ["O", 0.2909, 0.6731, 0.7452], ["O", 0.4817, 0.396, 0.6369], ["Ca", 0.2636, 0.7453, 0.6701], ["O", 0.7113, 0.1531, 0.5879], ["O", 0.9806, 0.9938, 0.9664], ["Ca", 0.7678, 0.7195, 0.5567], ["O", 0.8455, 0.1673, 0.966], ["O", 0.0002, 0.5477, 0.5385], ["Ca", 0.3786, 0.5081, 0.6556], ["Ca", 0.0284, 0.7904, 0.8914], ["O", 0.6718, 0.3344, 0.9628], ["O", 0.2138, 0.2202, 0.9214], ["O", 0.0319, 0.474, 0.5886], ["O", 0.5203, 0.5594, 0.9658], ["O", 0.1528, 0.6899, 0.6332], ["O", 0.3956, 0.9333, 0.6906], ["O", 0.7634, 0.9434, 0.81], ["Ca", 0.7644, 0.0753, 0.7789], ["O", 0.0892, 0.5703, 0.8086], ["O", 0.4764, 0.9269, 0.9676], ["O", 0.6724, 0.9646, 0.6948], ["O", 0.7528, 0.5444, 0.5861], ["Ca", 0.2053, 0.933, 0.8372], ["O", 0.4759, 0.6477, 0.8283], ["Ca", 0.8729, 0.5271, 0.9472], ["La", 0.0358, 0.4049, 0.7817], ["Ca", 0.468, 0.8357, 0.7186], ["Ca", 0.8536, 0.5268, 0.7013], ["O", 0.3924, 0.8887, 0.8144], ["O", 0.2834, 0.6078, 0.5377], ["La", 0.4055, 0.9702, 0.8891], ["Ca", 0.2892, 0.9093, 0.6105], ["La", 0.056, 0.3, 0.9409], ["O", 0.7367, 0.6112, 0.6813], ["O", 0.9743, 0.836, 0.8283], ["Ca", 0.9947, 0.3202, 0.8398], ["La", 0.2646, 0.7116, 0.9485], ["La", 0.8224, 0.9955, 0.8911], ["O", 0.5574, 0.559, 0.5376], ["O", 0.3836, 0.488, 0.5883], ["O", 0.045, 0.5055, 0.9653], ["O", 0.4283, 0.4004, 0.8648], ["O", 0.9887, 0.1375, 0.8614], ["O", 0.6832, 0.8052, 0.586], ["O", 0.7027, 0.5047, 0.8206], ["O", 0.1696, 0.4048, 0.636], ["O", 0.1106, 0.8369, 0.5828], ["Ca", 0.5777, 0.8923, 0.6107], ["O", 0.9077, 0.2447, 0.7508], ["Ca", 0.9456, 0.6155, 0.8308], ["La", 0.7445, 0.3239, 0.8901], ["O", 0.5017, 0.027, 0.6326], ["Ca", 0.658, 0.4222, 0.6596], ["Ca", 0.0172, 0.472, 0.6516], ["O", 0.207, 0.4651, 0.8567], ["Ca", 0.4824, 0.6277, 0.8705], ["O", 0.831, 0.6755, 0.9662], ["Ca", 0.6404, 0.7575, 0.6768], ["Ca", 0.9322, 0.2677, 0.6071], ["Ca", 0.2713, 0.6706, 0.8339], ["Ca", 0.4949, 0.0982, 0.5589], ["La", 0.2229, 0.2091, 0.8777], ["O", 0.6716, 0.8562, 0.5377], ["O", 0.3763, 0.1583, 0.5909], ["Ca", 0.1075, 0.3945, 0.5549], ["O", 0.4056, 0.7825, 0.8696], ["O", 0.8748, 0.2229, 0.5398], ["La", 0.1424, 0.0535, 0.5659], ["O", 0.7126, 0.2982, 0.695], ["La", 0.6456, 0.1099, 0.9437], ["La", 0.4149, 0.3437, 0.9458], ["La", 0.3458, 0.3965, 0.8264], ["Ca", 0.9671, 0.6301, 0.6027], ["Ca", 0.8071, 0.032, 0.5626], ["O", 0.9248, 0.8883, 0.9153], ["La", 0.7729, 0.8273, 0.9482], ["Ca", 0.5972, 0.5969, 0.608], ["O", 0.3265, 0.1277, 0.5387], ["O", 0.8519, 0.2241, 0.9107], ["Ca", 0.2807, 0.2964, 0.6111], ["O", 0.6972, 0.8198, 0.8633], ["O", 0.3325, 0.1476, 0.9664], ["O", 0.8159, 0.2585, 0.8044], ["O", 0.2212, 0.795, 0.914], ["O", 0.1184, 0.7169, 0.8589], ["Ca", 0.5983, 0.2375, 0.6117], ["La", 0.5875, 0.9186, 0.8373], ["Ca", 0.8205, 0.39, 0.561], ["O", 0.2074, 0.5189, 0.9224], ["O", 0.0661, 0.5651, 0.6893], ["O", 0.2197, 0.3048, 0.537], ["Ca", 0.2034, 0.5312, 0.7151]]}, "structure_after_r2scan": {"lattice_angstrom": [[9.567, 5.524, 0.0], [-9.567, 5.524, 0.0], [0.0, 0.0, 55.601]], "sites_fractional": [["Ga", 0.9983, 0.5065, 0.5063], ["Ga", 0.1691, 0.8348, 0.4975], ["Ga", 0.9904, 0.9948, 0.5063], ["Ga", 0.1755, 0.3284, 0.5065], ["Ga", 0.3248, 0.6572, 0.506], ["Ga", 0.3274, 0.1616, 0.5062], ["Ga", 0.5056, 0.5117, 0.5059], ["Ga", 0.6688, 0.841, 0.5053], ["Ga", 0.4913, 0.9842, 0.5061], ["Ga", 0.6517, 0.3228, 0.507], ["Ga", 0.8324, 0.659, 0.4986], ["Ga", 0.8385, 0.1771, 0.5068], ["N", 0.1649, 0.666, 0.4923], ["N", 0.3355, 0.0014, 0.4922], ["N", 0.16, 0.1555, 0.4934], ["N", 0.3349, 0.4983, 0.4933], ["N", 0.4943, 0.8225, 0.4931], ["N", 0.4931, 0.3342, 0.4944], ["N", 0.6733, 0.6747, 0.4925], ["N", 0.8346, 0.008, 0.4934], ["N", 0.6605, 0.16, 0.4949], ["N", 0.8228, 0.4875, 0.4928], ["N", 0.9983, 0.8311, 0.4929], ["N", 0.0094, 0.3424, 0.4947], ["Ga", 0.167, 0.6642, 0.4573], ["Ga", 0.3367, 0.0032, 0.4573], ["Ga", 0.166, 0.1657, 0.4586], ["Ga", 0.3332, 0.4993, 0.4586], ["Ga", 0.4988, 0.8316, 0.4585], ["Ga", 0.4992, 0.3338, 0.4591], ["Ga", 0.6651, 0.6677, 0.4575], ["Ga", 0.8335, 0.002, 0.4586], ["Ga", 0.6661, 0.1654, 0.4593], ["Ga", 0.8316, 0.4955, 0.4576], ["Ga", 0.9995, 0.8351, 0.4568], ["Ga", 0.002, 0.3341, 0.4593], ["N", 0.0, 0.5, 0.4464], ["N", 0.1667, 0.8333, 0.4464], ["N", 0.0, 0.0, 0.4464], ["N", 0.1667, 0.3333, 0.4464], ["N", 0.3333, 0.6667, 0.4464], ["N", 0.3333, 0.1667, 0.4464], ["N", 0.5, 0.5, 0.4464], ["N", 0.6667, 0.8333, 0.4464], ["N", 0.5, 0.0, 0.4464], ["N", 0.6667, 0.3333, 0.4464], ["N", 0.8333, 0.6667, 0.4464], ["N", 0.8333, 0.1667, 0.4464], ["Ga", 0.0, 0.5, 0.4112], ["Ga", 0.1667, 0.8333, 0.4112], ["Ga", 0.0, 0.0, 0.4112], ["Ga", 0.1667, 0.3333, 0.4112], ["Ga", 0.3333, 0.6667, 0.4112], ["Ga", 0.3333, 0.1667, 0.4112], ["Ga", 0.5, 0.5, 0.4112], ["Ga", 0.6667, 0.8333, 0.4112], ["Ga", 0.5, 0.0, 0.4112], ["Ga", 0.6667, 0.3333, 0.4112], ["Ga", 0.8333, 0.6667, 0.4112], ["Ga", 0.8333, 0.1667, 0.4112], ["N", 0.1667, 0.6667, 0.3997], ["N", 0.3333, 1.0, 0.3997], ["N", 0.1667, 0.1667, 0.3997], ["N", 0.3333, 0.5, 0.3997], ["N", 0.5, 0.8333, 0.3997], ["N", 0.5, 0.3333, 0.3997], ["N", 0.6667, 0.6667, 0.3997], ["N", 0.8333, 1.0, 0.3997], ["N", 0.6667, 0.1667, 0.3997], ["N", 0.8333, 0.5, 0.3997], ["N", 0.0, 0.8333, 0.3997], ["N", 1.0, 0.3333, 0.3997], ["Ga", 0.1667, 0.6667, 0.3645], ["Ga", 0.3333, 1.0, 0.3645], ["Ga", 0.1667, 0.1667, 0.3645], ["Ga", 0.3333, 0.5, 0.3645], ["Ga", 0.5, 0.8333, 0.3645], ["Ga", 0.5, 0.3333, 0.3645], ["Ga", 0.6667, 0.6667, 0.3645], ["Ga", 0.8333, 1.0, 0.3645], ["Ga", 0.6667, 0.1667, 0.3645], ["Ga", 0.8333, 0.5, 0.3645], ["Ga", 0.0, 0.8333, 0.3645], ["Ga", 1.0, 0.3333, 0.3645], ["N", 0.0, 0.5, 0.353], ["N", 0.1667, 0.8333, 0.353], ["N", 0.0, 0.0, 0.353], ["N", 0.1667, 0.3333, 0.353], ["N", 0.3333, 0.6667, 0.353], ["N", 0.3333, 0.1667, 0.353], ["N", 0.5, 0.5, 0.353], ["N", 0.6667, 0.8333, 0.353], ["N", 0.5, 0.0, 0.353], ["N", 0.6667, 0.3333, 0.353], ["N", 0.8333, 0.6667, 0.353], ["N", 0.8333, 0.1667, 0.353], ["Ga", 0.0, 0.5, 0.3178], ["Ga", 0.1667, 0.8333, 0.3178], ["Ga", 0.0, 0.0, 0.3178], ["Ga", 0.1667, 0.3333, 0.3178], ["Ga", 0.3333, 0.6667, 0.3178], ["Ga", 0.3333, 0.1667, 0.3178], ["Ga", 0.5, 0.5, 0.3178], ["Ga", 0.6667, 0.8333, 0.3178], ["Ga", 0.5, 0.0, 0.3178], ["Ga", 0.6667, 0.3333, 0.3178], ["Ga", 0.8333, 0.6667, 0.3178], ["Ga", 0.8333, 0.1667, 0.3178], ["N", 0.1667, 0.6667, 0.3063], ["N", 0.3333, 1.0, 0.3063], ["N", 0.1667, 0.1667, 0.3063], ["N", 0.3333, 0.5, 0.3063], ["N", 0.5, 0.8333, 0.3063], ["N", 0.5, 0.3333, 0.3063], ["N", 0.6667, 0.6667, 0.3063], ["N", 0.8333, 1.0, 0.3063], ["N", 0.6667, 0.1667, 0.3063], ["N", 0.8333, 0.5, 0.3063], ["N", 0.0, 0.8333, 0.3063], ["N", 1.0, 0.3333, 0.3063], ["H", 0.3333, 1.0, 0.2879], ["H", 0.1667, 0.1667, 0.2879], ["H", 0.3333, 0.5, 0.2879], ["H", 0.5, 0.8333, 0.2879], ["H", 0.6667, 0.6667, 0.2879], ["H", 0.6667, 0.1667, 0.2879], ["H", 0.8333, 0.5, 0.2879], ["H", 0.0, 0.8333, 0.2879], ["H", 1.0, 0.3333, 0.2879], ["Ga", 0.0062, 0.5001, 0.9977], ["Ga", 0.1648, 0.8378, 0.9991], ["Ga", 0.0024, 0.0025, 0.999], ["Ga", 0.1727, 0.3331, 0.9993], ["Ga", 0.3341, 0.6647, 0.0076], ["Ga", 0.3339, 0.1656, 0.9987], ["Ga", 0.5049, 0.5096, 0.9975], ["Ga", 0.6684, 0.8342, 0.0083], ["Ga", 0.4939, 0.994, 0.9988], ["Ga", 0.6684, 0.337, 0.9967], ["Ga", 0.8378, 0.6724, 0.9984], ["Ga", 0.8351, 0.1696, 0.9981], ["N", 0.1685, 0.6697, 0.0113], ["N", 0.3336, 0.9998, 0.0115], ["N", 0.1684, 0.1659, 0.0115], ["N", 0.3374, 0.5003, 0.0124], ["N", 0.5007, 0.8336, 0.0133], ["N", 0.5021, 0.3386, 0.0097], ["N", 0.6702, 0.6678, 0.0122], ["N", 0.8348, 0.0039, 0.0117], ["N", 0.664, 0.1655, 0.0097], ["N", 0.8384, 0.5027, 0.0097], ["N", 0.0002, 0.8361, 0.0118], ["N", 0.0036, 0.3339, 0.0107], ["Ga", 0.1636, 0.6669, 0.047], ["Ga", 0.333, 0.0005, 0.0462], ["Ga", 0.1674, 0.1663, 0.0462], ["Ga", 0.3338, 0.497, 0.0474], ["Ga", 0.4999, 0.8355, 0.0486], ["Ga", 0.5005, 0.3334, 0.0452], ["Ga", 0.6672, 0.6634, 0.0473], ["Ga", 0.8372, 0.0041, 0.0472], ["Ga", 0.6665, 0.1675, 0.0453], ["Ga", 0.8336, 0.4998, 0.0453], ["Ga", 0.9996, 0.8337, 0.0463], ["Ga", 0.0007, 0.3338, 0.0458], ["N", 0.0, 0.5, 0.0582], ["N", 0.1667, 0.8333, 0.0582], ["N", 0.0, 0.0, 0.0582], ["N", 0.1667, 0.3333, 0.0582], ["N", 0.3333, 0.6667, 0.0582], ["N", 0.3333, 0.1667, 0.0582], ["N", 0.5, 0.5, 0.0582], ["N", 0.6667, 0.8333, 0.0582], ["N", 0.5, 0.0, 0.0582], ["N", 0.6667, 0.3333, 0.0582], ["N", 0.8333, 0.6667, 0.0582], ["N", 0.8333, 0.1667, 0.0582], ["Ga", 0.0, 0.5, 0.0934], ["Ga", 0.1667, 0.8333, 0.0934], ["Ga", 0.0, 0.0, 0.0934], ["Ga", 0.1667, 0.3333, 0.0934], ["Ga", 0.3333, 0.6667, 0.0934], ["Ga", 0.3333, 0.1667, 0.0934], ["Ga", 0.5, 0.5, 0.0934], ["Ga", 0.6667, 0.8333, 0.0934], ["Ga", 0.5, 0.0, 0.0934], ["Ga", 0.6667, 0.3333, 0.0934], ["Ga", 0.8333, 0.6667, 0.0934], ["Ga", 0.8333, 0.1667, 0.0934], ["N", 0.1667, 0.6667, 0.1049], ["N", 0.3333, 1.0, 0.1049], ["N", 0.1667, 0.1667, 0.1049], ["N", 0.3333, 0.5, 0.1049], ["N", 0.5, 0.8333, 0.1049], ["N", 0.5, 0.3333, 0.1049], ["N", 0.6667, 0.6667, 0.1049], ["N", 0.8333, 1.0, 0.1049], ["N", 0.6667, 0.1667, 0.1049], ["N", 0.8333, 0.5, 0.1049], ["N", 0.0, 0.8333, 0.1049], ["N", 1.0, 0.3333, 0.1049], ["Ga", 0.1667, 0.6667, 0.1401], ["Ga", 0.3333, 1.0, 0.1401], ["Ga", 0.1667, 0.1667, 0.1401], ["Ga", 0.3333, 0.5, 0.1401], ["Ga", 0.5, 0.8333, 0.1401], ["Ga", 0.5, 0.3333, 0.1401], ["Ga", 0.6667, 0.6667, 0.1401], ["Ga", 0.8333, 1.0, 0.1401], ["Ga", 0.6667, 0.1667, 0.1401], ["Ga", 0.8333, 0.5, 0.1401], ["Ga", 0.0, 0.8333, 0.1401], ["Ga", 1.0, 0.3333, 0.1401], ["N", 0.0, 0.5, 0.1516], ["N", 0.1667, 0.8333, 0.1516], ["N", 0.0, 0.0, 0.1516], ["N", 0.1667, 0.3333, 0.1516], ["N", 0.3333, 0.6667, 0.1516], ["N", 0.3333, 0.1667, 0.1516], ["N", 0.5, 0.5, 0.1516], ["N", 0.6667, 0.8333, 0.1516], ["N", 0.5, 0.0, 0.1516], ["N", 0.6667, 0.3333, 0.1516], ["N", 0.8333, 0.6667, 0.1516], ["N", 0.8333, 0.1667, 0.1516], ["Ga", 0.0, 0.5, 0.1868], ["Ga", 0.1667, 0.8333, 0.1868], ["Ga", 0.0, 0.0, 0.1868], ["Ga", 0.1667, 0.3333, 0.1868], ["Ga", 0.3333, 0.6667, 0.1868], ["Ga", 0.3333, 0.1667, 0.1868], ["Ga", 0.5, 0.5, 0.1868], ["Ga", 0.6667, 0.8333, 0.1868], ["Ga", 0.5, 0.0, 0.1868], ["Ga", 0.6667, 0.3333, 0.1868], ["Ga", 0.8333, 0.6667, 0.1868], ["Ga", 0.8333, 0.1667, 0.1868], ["N", 0.1667, 0.6667, 0.1984], ["N", 0.3333, 1.0, 0.1984], ["N", 0.1667, 0.1667, 0.1984], ["N", 0.3333, 0.5, 0.1984], ["N", 0.5, 0.8333, 0.1984], ["N", 0.5, 0.3333, 0.1984], ["N", 0.6667, 0.6667, 0.1984], ["N", 0.8333, 1.0, 0.1984], ["N", 0.6667, 0.1667, 0.1984], ["N", 0.8333, 0.5, 0.1984], ["N", 0.0, 0.8333, 0.1984], ["N", 1.0, 0.3333, 0.1984], ["H", 0.3333, 1.0, 0.2167], ["H", 0.1667, 0.1667, 0.2167], ["H", 0.3333, 0.5, 0.2167], ["H", 0.5, 0.8333, 0.2167], ["H", 0.6667, 0.6667, 0.2167], ["H", 0.6667, 0.1667, 0.2167], ["H", 0.8333, 0.5, 0.2167], ["H", 0.0, 0.8333, 0.2167], ["H", 1.0, 0.3333, 0.2167], ["O", 0.0523, 0.2009, 0.5871], ["O", 0.1492, 0.827, 0.9667], ["O", 0.3639, 0.8235, 0.5888], ["O", 0.9605, 0.949, 0.5387], ["La", 0.6382, 0.3336, 0.8275], ["O", 0.2039, 0.0315, 0.8766], ["Ca", 0.3491, 0.855, 0.7753], ["Ca", 0.4532, 0.3666, 0.5563], ["O", 0.8314, 0.4365, 0.8522], ["O", 0.3494, 0.6553, 0.6903], ["O", 0.2131, 0.3488, 0.9676], ["O", 0.625, 0.3111, 0.54], ["O", 0.2213, 0.1921, 0.832], ["O", 0.492, 0.7261, 0.6387], ["Ca", 0.1705, 0.7297, 0.5575], ["O", 0.6531, 0.9337, 0.9236], ["Ca", 0.4757, 0.7519, 0.5575], ["Ca", 0.7088, 0.7675, 0.8243], ["O", 0.4357, 0.9227, 0.537], ["O", 0.5448, 0.0068, 0.752], ["O", 0.9022, 0.5714, 0.9057], ["O", 0.7923, 0.419, 0.6335], ["O", 0.086, 0.3345, 0.8057], ["Ca", 0.9816, 0.0869, 0.8222], ["Ca", 0.1407, 0.994, 0.9432], ["O", 0.5852, 0.15, 0.8608], ["O", 0.5294, 0.2068, 0.914], ["Ca", 0.7031, 0.1733, 0.7237], ["Ca", 0.2444, 0.6148, 0.6097], ["La", 0.5485, 0.1007, 0.6718], ["La", 0.1228, 0.6066, 0.8861], ["O", 0.2567, 0.6959, 0.7454], ["O", 0.4536, 0.4192, 0.6373], ["Ca", 0.2293, 0.7643, 0.6716], ["O", 0.7127, 0.174, 0.5882], ["O", 0.9817, 0.9992, 0.9666], ["Ca", 0.7506, 0.7244, 0.5577], ["O", 0.8386, 0.1645, 0.9653], ["O", 0.981, 0.5714, 0.5358], ["Ca", 0.3431, 0.5184, 0.6567], ["Ca", 0.013, 0.8173, 0.8908], ["O", 0.6777, 0.342, 0.9637], ["O", 0.2024, 0.2417, 0.92], ["O", 0.034, 0.5022, 0.5866], ["O", 0.5128, 0.5506, 0.9657], ["O", 0.1328, 0.709, 0.6339], ["O", 0.3591, 0.956, 0.6913], ["O", 0.7415, 0.9854, 0.8092], ["Ca", 0.7285, 0.1134, 0.779], ["O", 0.0772, 0.6284, 0.8042], ["O", 0.4734, 0.9334, 0.9676], ["O", 0.6356, 0.9842, 0.6945], ["O", 0.7141, 0.55, 0.5875], ["Ca", 0.1852, 0.9693, 0.8359], ["O", 0.4519, 0.6864, 0.827], ["Ca", 0.8683, 0.5404, 0.9472], ["La", 0.0067, 0.4424, 0.7806], ["Ca", 0.4339, 0.8593, 0.7195], ["Ca", 0.819, 0.551, 0.702], ["O", 0.3705, 0.929, 0.8143], ["O", 0.2731, 0.6163, 0.5378], ["La", 0.3861, 0.0061, 0.8889], ["Ca", 0.2697, 0.9271, 0.6108], ["La", 0.0522, 0.3209, 0.9399], ["O", 0.6991, 0.632, 0.6817], ["O", 0.9528, 0.8719, 0.8259], ["Ca", 0.963, 0.3448, 0.8388], ["La", 0.2604, 0.7329, 0.9471], ["La", 0.8054, 0.0161, 0.8906], ["O", 0.5509, 0.5641, 0.5375], ["O", 0.3494, 0.5011, 0.5883], ["O", 0.0405, 0.514, 0.9651], ["O", 0.4024, 0.4351, 0.863], ["O", 0.9662, 0.168, 0.8604], ["O", 0.6629, 0.8234, 0.5866], ["O", 0.6818, 0.5458, 0.8203], ["O", 0.1363, 0.4178, 0.6361], ["O", 0.0909, 0.8458, 0.5833], ["Ca", 0.5643, 0.9191, 0.6109], ["O", 0.8703, 0.2835, 0.7497], ["Ca", 0.9247, 0.6528, 0.8288], ["La", 0.7337, 0.3481, 0.8905], ["O", 0.489, 0.0583, 0.6318], ["Ca", 0.6372, 0.4512, 0.6583], ["Ca", 0.9918, 0.4927, 0.6528], ["O", 0.1779, 0.4968, 0.8541], ["Ca", 0.4622, 0.6623, 0.8692], ["O", 0.825, 0.6875, 0.9661], ["Ca", 0.5995, 0.7738, 0.6771], ["Ca", 0.9404, 0.296, 0.607], ["Ca", 0.2468, 0.707, 0.8325], ["Ca", 0.4901, 0.0992, 0.5597], ["La", 0.201, 0.2407, 0.8762], ["O", 0.6776, 0.8644, 0.5375], ["O", 0.371, 0.1834, 0.59], ["Ca", 0.1578, 0.4166, 0.561], ["O", 0.3794, 0.813, 0.8695], ["O", 0.8657, 0.2235, 0.5389], ["La", 0.1406, 0.0675, 0.5649], ["O", 0.6808, 0.3242, 0.6923], ["La", 0.64, 0.1252, 0.9434], ["La", 0.4054, 0.345, 0.944], ["La", 0.3167, 0.4319, 0.8248], ["Ca", 0.9329, 0.6276, 0.604], ["Ca", 0.8071, 0.0435, 0.563], ["O", 0.9085, 0.9075, 0.9145], ["La", 0.7724, 0.85, 0.9481], ["Ca", 0.5651, 0.6132, 0.6078], ["O", 0.3259, 0.1253, 0.5385], ["O", 0.8351, 0.2412, 0.9113], ["Ca", 0.268, 0.3093, 0.6108], ["O", 0.6746, 0.8518, 0.8619], ["O", 0.3292, 0.1516, 0.9659], ["O", 0.7903, 0.3026, 0.8037], ["O", 0.205, 0.8338, 0.915], ["O", 0.0942, 0.7487, 0.8575], ["Ca", 0.599, 0.2711, 0.6096], ["La", 0.566, 0.9551, 0.8368], ["Ca", 0.8296, 0.3849, 0.5581], ["O", 0.1958, 0.545, 0.9204], ["O", 0.0303, 0.587, 0.6903], ["O", 0.222, 0.3041, 0.5374], ["Ca", 0.1654, 0.551, 0.7161]]}, "definitions": "The barrier for holes is the channel's valence edge less the insulator's, and that for electrons is the insulator's conduction edge less the channel's. By our own rule, the glass's valence edge passes over one filled level for every 20 anions, which in oxides usually puts it 0.2 to 0.7 eV under the highest, and with nitrogen can put it further. Its conduction edge passes over up to as many empty levels that are spread over fewer than ten atoms.", "run_times": ["r²SCAN and HSE06 on the channel's crystal (4 atoms): 11 s on 16 vCPUs (Intel Xeon).", "melt, quench and vibrations of the glass with PET-MAD, 6 runs (101 atoms): 1,682 to 1,901 s each on 4 vCPUs (AMD EPYC).", "r²SCAN relaxation of the glass in the DFT code, 6 runs (101 atoms): 127 to 411 s each on 16 vCPUs (AMD EPYC, Intel Xeon).", "levels of the glass in the DFT code, once with HSE06 and twice with dielectric-dependent PBE0, 6 runs (101 atoms): 355 to 409 s each on 16 vCPUs (AMD EPYC).", "melt and quench of the insulator on the channel with PET-MAD, 10 runs (291 atoms): 1,106 to 3,880 s each on 16 vCPUs (AMD EPYC).", "r²SCAN relaxation of the stack in the DFT code, 10 runs (381 atoms): 609 to 1,574 s each on 16 vCPUs (AMD EPYC, Intel Xeon)."]}